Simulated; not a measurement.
{"formula": "AgSnO(AsO4)", "space_group": "C2/c", "property": "orbital make-up of the electronic states", "method": {"name": "r²SCAN, with Löwdin's projections of the states", "program": "our DFT code", "known_error": "In our tests on 61 crystals, our DFT code and VASP agreed within 0.05 eV on a centre and 1 point on a share nine times in ten, but another choice of orbitals often changes a share by 10 to 60% of itself, and typically moves a centre by 0.1 eV, or by 0.3 for an early metal's d and 0.7 for a metal's p."}, "notes": ["Our DFT code projects the states on free atoms' orbitals, made orthogonal by Löwdin's method, and our own script averages over energy, so counts and shares are approximate.", "A shell's centre is the mean energy of the middle 80% of its filled states, over all its element's atoms, and its marks are the means around their 10% and 90% points. Its count includes its share of the bonds, so a formally empty shell has one too.", "What a shell has below the lowest energy that is counted, as in the 2s bands of N, O and F, is left out, so its count can be short.", "Energies are from the valence-band top, and states are counted down to −12 eV, or −17 for Sn 5s and As 4s. A shell may have gaps between its marks, so its centre is a mean and needn't be a level. Weight in a distant band can pull a mark far out, and the centre too.", "The shares of the highest filled and the lowest empty state are means over any states that are degenerate with them. Those within 0.3 eV can differ, since a flatter band nearby can outweigh that state.", "These states are calculated without spin–orbit coupling, which would split Sn 5p.", "The remaining notes are on the crystal's structure and ground state.", "r²SCAN puts Cu's and Ag's filled d levels too high, so such a compound's gap is typically 0.8 to 1.5 eV too narrow, and can close."], "caution": "Some of these results are doubtful; see the notes after them.", "values": {"filled_shells": {"Ag 4d": {"electrons_per_atom": 9.9, "centre_eV": -1.2, "lower_mark_eV": -3.1, "upper_mark_eV": -0.3}, "Sn 5s": {"electrons_per_atom": 0.6, "centre_eV": -7.96, "lower_mark_eV": -10.5, "upper_mark_eV": -4.5}, "Sn 5p": {"electrons_per_atom": 0.9, "centre_eV": -5.62, "lower_mark_eV": -8.6, "upper_mark_eV": -2.9}, "As 4s": {"electrons_per_atom": 0.5, "centre_eV": -10.18, "lower_mark_eV": -10.7, "upper_mark_eV": -7.8}, "As 4p": {"electrons_per_atom": 1.2, "centre_eV": -6.25, "lower_mark_eV": -7.6, "upper_mark_eV": -3.9}, "O 2p": {"electrons_per_atom": 5.0, "centre_eV": -3.85, "lower_mark_eV": -7.4, "upper_mark_eV": -1.6}}, "shares_within_0.3_eV_of_the_valence_band_top_percent": {"Ag 4d": 65, "O 2p": 30, "Sn 5p": 1, "the rest": 3}, "shares_within_0.3_eV_of_the_conduction_band_bottom_percent": {"Sn 5s": 24, "O 2p": 15, "As 4s": 12, "Ag 4d": 1, "the rest": 47}, "shares_of_the_highest_filled_state_percent": {"Ag 4d": 61, "O 2p": 35, "the rest": 3}, "shares_of_the_lowest_empty_state_percent": {"Sn 5s": 24, "As 4s": 12, "O 2p": 12, "Ag 4d": 2, "the rest": 50}}, "structure": {"cell": {"a": 6.998, "b": 9.05, "c": 7.32, "beta": 114.95}, "sites": [["Ag", "4e", 0, 0.3321, 0.25], ["Sn", "4a", 0, 0, 0], ["As", "4e", 0, 0.6819, 0.25], ["O", "4e", 0, 0.0788, 0.25], ["O", "8f", 0.1032, 0.2114, 0.6235], ["O", "8f", 0.1838, 0.4315, 0.9159]], "relaxed_in": "r²SCAN", "starting_structure": "a calculated one from the Alexandria database"}, "ground_state": {"method": "r²SCAN", "program": "our DFT code", "energy_above_hull_meV_per_atom": 2, "magnetic_order": "none"}, "notes_on_the_results": {"notes": ["The rest of the states lies in shells that aren't named, such as most elements' outer s, or in no orbital, as between the atoms. At the conduction-band bottom it is so large that the named shells are a poor description. Most metals' empty p shells aren't projected on, so their neighbours' counts and shares take in part of that weight."]}, "run_times": {"this_property": ["Our DFT code, r²SCAN single point with density of states (16 atoms, 100 k-points, 1,089-point k-mesh for the density of states): 27 s on 16 vCPUs (AMD EPYC)."]}}